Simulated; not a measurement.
{"formula": "Ba2SrTeO6", "space_group": "Fm-3m", "property": "Bader charges", "method": {"name": "r²SCAN, with Bader's analysis of the density", "program": "our DFT code", "known_error": "In our tests on over 100 crystals, our DFT code's and VASP's mean charges of an element differed by 0.01 e in the median, and by about 0.3 e at most, in perchlorates, where our DFT code's match a calculation with all the electrons."}, "notes": ["A Bader charge is not an oxidation state: in a salt it's usually smaller, and in an alloy it also counts how the atoms share the space.", "Our own script averages the atoms' charges, and gives any maximum of the density on a bond between two like atoms of a non-metal or metalloid to those atoms.", "The values leave out spin–orbit coupling.", "The remaining notes are on the crystal's structure and ground state.", "The gap in r²SCAN is typically 20 to 30% too narrow, by our tests."], "caution": "The crystal's structure or ground state is in some doubt; see the notes after the results.", "values": {"mean_charges_e": {"Ba": 1.61, "Sr": 1.59, "Te": 3.43, "O": -1.37}, "mean_basin_volumes_Å3": {"Ba": 24.3, "Sr": 14.8, "Te": 8.2, "O": 14.6}}, "structure": {"cell": {"a": 8.605}, "sites": [["Ba", "8c", 0.25, 0.25, 0.25], ["Sr", "4a", 0, 0, 0], ["Te", "4b", 0.5, 0.5, 0.5], ["O", "24e", 0.2761, 0, 0]], "relaxed_in": "r²SCAN", "starting_structure": "a calculated one from the Open Quantum Materials Database"}, "ground_state": {"method": "r²SCAN", "program": "our DFT code", "energy_above_hull_meV_per_atom": 8, "magnetic_order": "none"}, "notes_on_the_results": {"notes": ["The remaining notes are on the crystal's structure and ground state.", "The crystal lies 8 meV per atom above another structure of this formula, one from the Materials Project in space group R-3."]}, "run_times": {"this_property": ["Our DFT code, r²SCAN single point with Bader charges (10 atoms, 6×6×6 k-mesh): 8 s on 4 vCPUs (AMD EPYC)."]}}